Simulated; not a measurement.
{"formula": "Cu2V2O7", "space_group": "P-1", "property": "refractive index and optical absorption", "method": {"name": "r²SCAN by independent particles, moved to HSE06's gap, without excitons, local fields, phonons or spin–orbit coupling", "program": "dft", "known_error": "We have no test on magnets, and in our tests on 54 other crystals with direct gaps over 1.2 eV, it missed the refractive index measured below the gap by 3% on average."}, "notes": ["The onsets share the error of HSE06's gap. In our tests on nine magnetic oxides of copper, HSE06's gap was always wider than the measured one, by 1.4 eV on average.", "Coordinates of k are in the reciprocal axes of the conventional cell.", "The remaining notes are on the crystal's structure and ground state.", "A real form can lie above another if it is made at high pressure or temperature. DFT can also misrank two forms, as r²SCAN puts rutile above anatase, and hcp Co above bcc.", "r²SCAN can choose the wrong magnetic order, or give one to a crystal that really has none."], "caution": "Some of these results are doubtful; see the notes after them.", "values": {"refractive_index_at_long_wavelengths": 2.17, "electronic_permittivity": 4.71, "refractive_index_at_589_nm": 2.26, "refractive_index_at_589_nm_by_polarisation": {"at 52° from b": 2.15, "at 41° from b": 2.27, "at 46° from c": 2.35}, "birefringence_at_long_wavelengths": 0.175, "birefringence_at_589_nm": 0.202, "abbe_number": 18, "onset_of_direct_absorption_at_1_per_μm_eV": 3.52, "onset_above_band_gap_eV": 0.12, "onset_of_direct_absorption_at_10_per_μm_eV": 3.74, "direct_absorption_at_589_nm_per_μm": 0, "efficiency_of_an_ideal_solar_cell_0.5_μm_thick_by_direct_absorption_percent": 1.1}, "measured": ["Measured on Cu2V2O7 (β, C2/c): refractive index 2.055 (at 589 nm)."], "structure": {"cell": {"a": 5.049, "b": 5.82, "c": 9.4, "alpha": 99.45, "beta": 97.52, "gamma": 97.27}, "sites": [["Cu", "2i", 0.2181, 0.3506, 0.4956], ["Cu", "2i", 0.2319, 0.3517, 0.9882], ["V", "2i", 0.2118, 0.7631, 0.802], ["V", "2i", 0.3345, 0.8316, 0.2818], ["O", "2i", 0.0558, 0.1891, 0.1187], ["O", "2i", 0.0846, 0.6787, 0.1498], ["O", "2i", 0.1142, 0.6201, 0.6221], ["O", "2i", 0.2287, 0.0444, 0.3914], ["O", "2i", 0.3991, 0.0435, 0.8086], ["O", "2i", 0.4102, 0.5989, 0.8964], ["O", "2i", 0.4533, 0.6351, 0.38]], "relaxed_in": "r²SCAN", "starting_structure": "a measured one from the Crystallography Open Database"}, "ground_state": {"method": "r²SCAN", "program": "dft", "energy_above_hull_meV_per_atom": 6, "magnetic_order": "antiferromagnetic"}, "notes_on_the_results": {"notes": ["Every transition is moved up by 2.16 eV, which makes the least direct gap 3.50 eV, as in HSE06. The band gap in HSE06 is 3.40 eV, and without phonons nothing is absorbed between the two.", "The transition across r²SCAN's least direct gap, at the zone-boundary point k = (0, 0.5, −0.5), is weak: its Kane energy 2|p|²/m is 0.01 eV, as a mean over polarisations. No transition at that point up to 3.0 eV higher has a mean Kane energy of 1 eV.", "The polarisations' onsets lie close together: their spread, from where one reaches 1 per μm to where all do, is 0.05 eV.", "Up to 11 eV, the mean ε₂, smoothed, has peaks of 1.9 at 3.9 eV and 6.4 at 7.4 eV.", "The shift exceeds the gap that it corrects, so the strength of the absorption near the edge is uncertain. Where that absorption is strong, the index is uncertain too, even at long wavelengths. In a magnet one shift for all transitions is crude, and those within an ion's own shell, which colour many such crystals, are missing.", "The remaining notes are on the crystal's structure and ground state.", "The crystal lies 6 meV per atom above another structure of this formula, a measured one (COD 9009357) in space group C2/c.", "Without a U, the gap in r²SCAN of a compound with moments on an open d shell can be several times too narrow."]}, "run_times": {"this_property": ["HSE06 single point with band energies (22 atoms, 32 k-points, bands at 3 k-points, spin-polarised): 6.0 min on 16 vCPUs (AMD EPYC).", "r²SCAN single point with independent-particle optics, 2 runs (22 atoms, 160 k-points, spin-polarised): 2.5 min (1 k-point for the optics, 48 empty bands) and 17 min (81 empty bands) on 16 vCPUs.", "Together these used 6.8 vCPU-hours."]}}